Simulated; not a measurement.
{"formula": "Nb14WSb", "space_group": "Cmmm", "property": "plasma frequency and Fermi velocity", "method": {"name": "r²SCAN", "program": "The DFT code and BoltzTraP2 26.3.1", "known_error": "In our tests on 28 metals, its plasma frequencies missed the measured ones by 13% in the median and were mostly too high, most of all in the magnets Fe and FeSn, at 1.7 and 2.6 times the measured."}, "notes": ["BoltzTraP2 interpolated the bands from 2156 irreducible k-points. The sums over the Fermi surface are at 300 K, without spin–orbit coupling. The plasma frequency is Drude's, unscreened. All electrons are taken to have one mean free path λ, which isn't calculated. Correlations that make electrons heavier are left out."], "values": {"plasma_frequency_eV": 4.69, "rms_fermi_velocity_1e5_m_per_s": 3.88, "resistivity_times_mean_free_path_1e-16_ohm_m2": 9.42, "lowest_plasma_frequency_eV": 3.57, "highest_plasma_frequency_eV": 5.85, "resistivity_times_mean_free_path_along_best_axis_1e-16_ohm_m2": 6.04, "resistivity_times_mean_free_path_along_worst_axis_1e-16_ohm_m2": 16.3}, "structure": {"cell": {"a": 6.688, "b": 9.252, "c": 9.319}, "sites": [["Nb", "2a", 0, 0, 0], ["Nb", "2b", 0.5, 0, 0], ["Nb", "4e", 0.25, 0.25, 0], ["Nb", "4f", 0.25, 0.25, 0.5], ["Nb", "8n", 0, 0.246, 0.253], ["Nb", "8o", 0.2628, 0, 0.2495], ["W", "2c", 0.5, 0, 0.5], ["Sb", "2d", 0, 0, 0.5]], "relaxed_in": "r²SCAN", "starting_structure": "a calculated one from the Alexandria database"}, "ground_state": {"method": "r²SCAN", "program": "dft", "energy_above_hull_meV_per_atom": 46, "magnetic_order": "none"}, "notes_on_the_results": {"notes": ["The plasma frequency is 5.85 eV along a, 4.35 along b and 3.57 along c, with a root mean square of 4.69. On their own k-mesh, these sums have 1.00 states per eV and atom at the Fermi level.", "The resistivity times λ is 6.04 × 10⁻¹⁶ Ω m² along a, 10.9 along b and 16.3 along c, with a harmonic mean of 9.42."]}, "run_times": {"this_property": ["r²SCAN single point with band energies, 11 runs (16 atoms, 144 k-points): from 13 s (bands at 140 k-points) to 88 s (bands at 719 k-points) on 16 vCPUs, summing to 10 min.", "BoltzTraP2, band interpolation and Boltzmann transport, 5 runs (16 atoms): from 3 s (13 bands, 55 irreducible k-points) to 26 s (14 bands, 2,156 irreducible k-points) on 4 vCPUs (Intel Xeon), summing to 44 s.", "Together these used 2.8 vCPU-hours."]}}